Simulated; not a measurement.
{"formula": "YCu5S4", "space_group": "Immm", "property": "band gap", "method": {"name": "HSE06, without phonons or spin–orbit coupling, but for the values that name the coupling", "program": "dft", "known_error": "In our tests on 80 compounds of Cu or Ag, HSE06 missed the measured gap by 0.35 eV on average, and was usually too narrow."}, "structure": {"cell": {"a": 3.81, "b": 6.932, "c": 12.438}, "sites": [["Y", "2a", 0, 0, 0], ["Cu", "2d", 0.5, 0, 0.5], ["Cu", "8l", 0, 0.2966, 0.3182], ["S", "4h", 0, 0.222, 0.5], ["S", "4i", 0, 0, 0.2241]], "relaxed_in": "r²SCAN", "starting_structure": "a calculated one from the Alexandria database"}, "values": {"band_gap_eV": 1.36, "gap_type": "direct", "valence_top_at": "Γ", "conduction_bottom_at": "Γ", "least_direct_gap_eV": 1.36, "band_gap_with_spin_orbit_eV": 1.34}, "ground_state": {"method": "r²SCAN", "program": "dft", "energy_above_hull_meV_per_atom": 95, "band_gap_eV": 0.48, "magnetic_order": "none"}, "notes_on_the_results": {"notes": ["The gap with spin–orbit coupling is HSE06's, less the 0.02 eV that the coupling takes from the gap in r²SCAN on this structure."]}, "run_times": {"this_property": ["HSE06 single point with band energies (10 atoms, 135 k-points, bands at 7 k-points): 39 s on 16 vCPUs (Intel Xeon).", "r²SCAN+SOC single point with band energies (10 atoms, 96 k-points, with a search for the band edges over many further k-points): 21 s on 16 vCPUs (Intel Xeon).", "Together these used 16 vCPU-minutes.", "Of these, the runs added for a study of the band edges with spin–orbit coupling (methods run: r²SCAN+SOC) used 5.6 vCPU-minutes.", "A calculation may also rest on runs that weren't added for it."]}}